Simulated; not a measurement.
{"formula": "Sc2CrIrO8", "space_group": "Cmmm", "property": "surface energy and work function", "of": {"face": "(0 1 0)", "termination": "2 O, with Sc2CrIrO4 at 1.20 Å beneath it as cut"}, "method": {"name": "r²SCAN on a slab", "program": "dft", "known_error": "In our r²SCAN tests on four faces of Fe and Ni, work functions were 0.25 to 1.0 eV too low, and Fe's mean surface energy matched measurement; other magnets' are untested."}, "notes": ["The slab was started in the crystal's magnetic order, and no other was tried at the face.", "The surface stress is rough: in our test on one face of a metal, it went from 0.8 to 1.9 N/m with the mesh and the thickness.", "The moments are sizes, for each element's outermost atoms, however deep those lie. Each is within a sphere whose radius is about 0.4 of its atom's shortest bond, so a change in that bond at the face changes the value by that alone.", "The cut breaks 10.0 Sc–O (2.13 Å) bonds per nm², for the two new faces together.", "The slab is bare and stoichiometric. A learned potential (PET-OMat) chose its cut and starting positions, from which r²SCAN relaxed it. A reconstruction may have been missed, and no other thickness was tried.", "The values leave out spin–orbit coupling.", "The remaining notes are on the crystal's structure and ground state.", "Without a U, r²SCAN can turn an insulating oxide or halide with moments into a metal.", "The magnetic orders were compared without spin–orbit coupling, which is strong on Ir, and can change which is lowest.", "r²SCAN can give a metal moments that are too large, or that the real one lacks, and can choose the wrong order."], "caution": "The crystal's structure or ground state is in some doubt; see the notes after the results.", "structure": {"cell": {"a": 6.462, "b": 6.658, "c": 6.167}, "sites": [["Sc", "4k", 0, 0, 0.2453], ["Cr", "2b", 0.5, 0, 0], ["Ir", "2c", 0.5, 0, 0.5], ["O", "4g", 0.2181, 0, 0], ["O", "4h", 0.2085, 0, 0.5], ["O", "8n", 0, 0.3192, 0.2432]], "relaxed_in": "r²SCAN", "starting_structure": "a calculated one from the Alexandria database", "slab": {"atoms": 96, "thickness_A": 13.3, "surface_cell": {"a": 6.17, "b": 12.92, "gamma": 90.0}}}, "values": {"surface_energy_J_per_m2": 0.65, "work_function_eV": 6.51, "tensile_surface_stress_averaged_over_directions_N_per_m": 1.7, "outer_atoms_move_out_from_slab_middle_A": {"O": 0.1}, "moment_within_spheres_of_topmost_atoms_μB": {"Cr": 1.58, "Ir": 0.9}, "their_moment_within_spheres_in_the_crystal_μB": {"Cr": 1.19, "Ir": 0.66}}, "ground_state": {"method": "r²SCAN", "program": "dft", "energy_above_hull_meV_per_atom": 123, "magnetic_order": "antiferromagnetic", "kind_of_order_is_decided_in_this_method": false}, "notes_on_the_results": {"notes": ["The remaining notes are on the crystal's structure and ground state.", "The magnetic order is undecided, since the lowest states are too close to rank with confidence."]}, "run_times": {"this_property": ["The learned potential PET-OMat, first guess at the structure, which DFT may not use (24 atoms): 11 s on 4 vCPUs (AMD EPYC).", "The learned potential PET-OMat, screening and relaxations of candidate slabs, 4 runs: from 2.3 min (at most 96 atoms, 1 face) to 8.9 min (at most 96 atoms, 10 faces) on 16 vCPUs, summing to 19 min.", "r²SCAN relaxation in a fixed cell, 3 runs (spin-polarised, cell with vacuum): from 2.1 min (48 atoms, 32 k-points, 9 steps) to 12 min (72 atoms, 20 k-points, 12 steps) on 16 vCPUs (AMD EPYC), summing to 18 min.", "r²SCAN single point, 6 runs (spin-polarised): from 81 s (24 atoms, 900 k-points) to 10 min (72 atoms, 42 k-points, cell with vacuum) on 16 vCPUs, summing to 21 min.", "r²SCAN single point with band energies (48 atoms, 72 k-points, bands at 22 k-points, spin-polarised, cell with vacuum): 2.8 min on 16 vCPUs (AMD EPYC).", "Together these used 16 vCPU-hours.", "These runs were for 3 cuts of its faces together."]}}